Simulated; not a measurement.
{"formula": "Ac2CuGaO6", "space_group": "P4/mmm", "property": "effective masses", "method": {"name": "r²SCAN without spin–orbit coupling or phonons, as the bare bands' conductivity masses, averaged over each edge's carriers at 300 K", "program": "The DFT code and BoltzTraP2 26.3.1", "known_error": "We have no test on magnets, whose masses depend strongly on the functional."}, "notes": ["A carrier's mass is the harmonic mean over directions.", "The distance to the next band is the least at one k-point, among the states within 0.1 eV of the edge.", "The moments are held in their order, which a real crystal may have lost at 300 K. Another order, even of nearly the same energy, can halve or double a heavy mass.", "Values are capped at 50 mₑ. A heavier mass is only rough, and the interpolation's noise can make it far too light.", "The remaining notes are on the crystal's structure and ground state.", "r²SCAN can choose the wrong magnetic order, or give one to a crystal that really has none."], "caution": "Some of these results are doubtful; see the notes after them.", "values": {"electron_mass_mₑ": 1.3, "electron_masses_by_direction_mₑ": {"in the ab plane": 2.5, "along c": 0.69}, "electron_density_of_states_mass_mₑ": 1.5, "effective_density_of_conduction_states_at_300_K_per_cm3": 4.8e+19, "distance_to_the_next_conduction_band_of_its_spin_eV": 0.83, "hole_mass_mₑ": 0.54, "hole_masses_by_direction_mₑ": {"in the ab plane": 0.36, "along c": "over 50"}, "hole_density_of_states_mass_mₑ": 2.2, "effective_density_of_valence_states_at_300_K_per_cm3": 8.1e+19, "distance_to_the_next_valence_band_of_its_spin_eV": 0.08}, "structure": {"cell": {"a": 3.933, "c": 7.851}, "sites": [["Cu", "1a", 0, 0, 0], ["Ga", "1b", 0, 0, 0.5], ["Ac", "2h", 0.5, 0.5, 0.2458], ["O", "2e", 0, 0.5, 0.5], ["O", "2f", 0, 0.5, 0], ["O", "2g", 0, 0, 0.2485]], "relaxed_in": "r²SCAN", "starting_structure": "a calculated one from the Alexandria database"}, "ground_state": {"method": "r²SCAN", "program": "dft", "energy_above_hull_meV_per_atom": 8, "magnetic_order": "antiferromagnetic"}, "notes_on_the_results": {"notes": ["Holes: 0.36 mₑ in the ab plane and over 69 along c, with a harmonic mean of 0.54. Their density-of-states mass, with all bands and valleys, is 2.18 mₑ. At the edge's own wavevector, the next band of its spin lies 0.30 eV lower. Among the states within 0.1 eV of the edge, that vertical distance falls to about 0.08 eV.", "The gap of these bands, 0.78 eV, is well under HSE06's, 1.95, but HSE06 can overstate the gaps of such compounds, so either may be the nearer.", "The magnetic cell is twice as large as the crystal's primitive cell. That folds the bands, so the next band can be the same one, brought from another wavevector.", "The remaining notes are on the crystal's structure and ground state.", "Without a U, the gap in r²SCAN of a compound with moments on an open d shell can be several times too narrow."]}, "run_times": {"this_property": ["r²SCAN single point with band energies, 6 runs (20 atoms, 150 k-points, spin-polarised): from 37 s (bands at 32 k-points) to 2.4 min (bands at 263 k-points) on 16 vCPUs (Intel Xeon), summing to 11 min.", "BoltzTraP2, band interpolation and Boltzmann transport (20 atoms, 8 bands, 688 irreducible k-points): 13 s on 4 vCPUs (AMD EPYC).", "Together these used 3.0 vCPU-hours."]}}